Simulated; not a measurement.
{"formula": "Mg3CdSe4", "space_group": "P-43m", "property": "lattice thermal conductivity", "of": {"temperature_K": 300}, "method": {"name": "the phonons' Boltzmann equation with three-phonon, four-phonon and isotope scattering, and wave-like tunnelling between branches, on forces from r²SCAN+rVV10", "program": "The DFT code, phono3py 4.13 and FourPhonon 1.3, with our own scripts for the force constants", "known_error": "In our test of r²SCAN near 300 K on 44 crystals that are bonded in three dimensions, it lay typically 13% above single crystals' measured values and 50% above polycrystals', and one in ten was off by a factor of 2."}, "notes": ["Mg and Cd are ordered here on sites with like surroundings, over which a real sample may mix them at random. The conductivity is the ordered model's. Scattering by disorder is left out, so the disordered alloy's may be several times lower, above all where it mixes unlike masses.", "The conductivity is a mean over directions, for the perfect lattice as it is at 0 K, whether or not that survives to this temperature.", "The force constants were fitted to the forces in 78 randomly displaced supercells, with Born charges found by perturbation theory with r²SCAN.", "The strongest bonds set the cubic forces' share, which says little of a loosely held atom.", "The carriers' medians are weighted by the heat that each mode carries, and that of the free path needn't be the product of the other two. These medians follow whichever modes still carry the heat, so more scattering can raise them.", "Branches are counted from the lowest at each wavevector.", "The phonons' mesh has 1,331 wavevectors, and a listed mode's share of the heat is that of all its equivalent wavevectors together. The modes nearest Γ also stand for the longer waves that the mesh misses, so their shares, and those of the lowest frequencies, depend on the mesh. The four-phonon rates are sampled at random, so the lifetime and share of a mode that is scattered mostly that way can be far off.", "Tunnelling between branches is in the conductivity, and is left out of the shares of the heat and of the medians.", "The grains' walls are taken to scatter every phonon.", "Wavevectors q are in the reciprocal axes of the conventional cell.", "The remaining notes are on the crystal's structure and ground state.", "The gap in r²SCAN+rVV10 is typically 20 to 30% too narrow, by our tests."], "structure": {"cell": {"a": 5.97}, "sites": [["Mg", "3c", 0, 0.5, 0.5], ["Cd", "1a", 0, 0, 0], ["Se", "4e", 0.2556, 0.2556, 0.2556]], "relaxed_in": "r²SCAN+rVV10", "starting_structure": "a calculated one, made by putting other elements into a structure from the Materials Project or the Crystallography Open Database and relaxing it with the learned potential PET-OMat"}, "values": {"conductivity_W_per_m_K": 8.5, "isotopically_pure_conductivity_W_per_m_K": 8.9, "conductivity_in_100_nm_grains_W_per_m_K": 4.5, "frequency_below_which_heat_is_carried_in_100_nm_grains_cm-1": {"50%": 59, "90%": 125}, "percent_of_heat_by_the_lowest_three_branches_in_100_nm_grains": 50, "lattice_thermal_diffusivity_mm2_per_s": 5.9, "isochoric_heat_capacity_MJ_per_m3_K": 1.45, "heat_carriers": {"median_free_path_nm": 92, "median_speed_km_per_s": 2.1, "median_lifetime_ps": 42, "percent_of_heat_capacity_that_carries_half_the_heat": 1.6}, "frequency_below_which_heat_is_carried_cm-1": {"50%": 39, "90%": 96}, "percent_of_heat_by_frequency_cm-1": {"0 to 20": 14, "20 to 40": 39, "40 to 60": 17, "60 to 80": 12, "80 to 100": 8, "100 to 120": 3, "120 to 140": 3, "over 140": 3}, "percent_of_heat_by_branch": {"1": 25, "2": 25, "3": 20, "4": 1, "5": 3, "6": 7, "7 to 24": 19}, "modes_that_carry_the_most_heat": [{"branch": 3, "at": "q = (1/11, 1/11, 0)", "equivalent_wavevectors": 12, "frequency_cm-1": 31, "speed_km_per_s": 4.1, "lifetime_ps": 110, "percent_of_heat": 6.1}, {"branch": 1, "at": "q = (1/11, 0, 0)", "equivalent_wavevectors": 6, "frequency_cm-1": 12, "speed_km_per_s": 2.3, "lifetime_ps": 460, "percent_of_heat": 4.8}, {"branch": 2, "at": "q = (1/11, 0, 0)", "equivalent_wavevectors": 6, "frequency_cm-1": 12, "speed_km_per_s": 2.3, "lifetime_ps": 460, "percent_of_heat": 4.8}, {"branch": 3, "at": "q = (1/11, 0, 0)", "equivalent_wavevectors": 6, "frequency_cm-1": 20, "speed_km_per_s": 3.9, "lifetime_ps": 150, "percent_of_heat": 4.5}, {"branch": 1, "at": "q = (2/11, 1/11, 0)", "equivalent_wavevectors": 24, "frequency_cm-1": 20, "speed_km_per_s": 2.3, "lifetime_ps": 88, "percent_of_heat": 2.5}, {"branch": 3, "at": "q = (2/11, 1/11, 0)", "equivalent_wavevectors": 24, "frequency_cm-1": 46, "speed_km_per_s": 3.3, "lifetime_ps": 38, "percent_of_heat": 2.2}, {"branch": 2, "at": "q = (2/11, 1/11, 0)", "equivalent_wavevectors": 24, "frequency_cm-1": 28, "speed_km_per_s": 2.3, "lifetime_ps": 78, "percent_of_heat": 2.1}, {"branch": 2, "at": "q = (1/11, 1/11, 0)", "equivalent_wavevectors": 12, "frequency_cm-1": 20, "speed_km_per_s": 2.5, "lifetime_ps": 90, "percent_of_heat": 1.9}], "heat_capacity_weighted_anharmonic_linewidth_percent_of_frequency": 0.83, "cubic_forces_at_classical_thermal_displacements_percent_of_harmonic": 22, "four_phonon_percent_of_heat_carrying_phonons_scattering": 17, "tunnelling_percent_of_conductivity": 1}, "ground_state": {"method": "r²SCAN+rVV10", "program": "dft", "energy_above_hull_meV_per_atom": 19, "magnetic_order": "none"}, "notes_on_the_results": {"notes": ["The conductivity would be 22% higher without four-phonon scattering, and 3% lower in the relaxation-time approximation.", "Our own correction for the longest sound waves, which phono3py's mesh samples poorly, gives 10% of the conductivity.", "By the fitted force constants, the lowest optical mode at Γ is 59 cm⁻¹, with 49% of its kinetic energy on Se, 39% on Cd and 12% on Mg; and the lowest mode of the waves that double the cell, at R, is 40 cm⁻¹, with 54% of its kinetic energy on Cd and 42% on Se. Under 40 cm⁻¹ the fit can be off by tens of cm⁻¹, and can hide a weak instability.", "A separate calculation of its harmonic spectrum, by frozen waves, found no imaginary mode at its own wavevectors."]}, "run_times": {"this_property": ["Drawing of randomly displaced supercells: 1 s on 4 vCPUs (AMD EPYC).", "r²SCAN+rVV10 single point, 65 runs: from 9 s (24 atoms, 9 k-points) to 98 s (40 atoms, 2×2×2 k-mesh) on 4 vCPUs, summing to 37 min.", "r²SCAN+rVV10 single point, 17 runs: from 5 s (32 atoms, 2×2×2 k-mesh) to 26 s (40 atoms, 2×2×2 k-mesh) on 16 vCPUs, summing to 3.1 min.", "r²SCAN DFPT permittivity and Born charges with their ground state (8 atoms, 5×5×5 k-mesh, further k-points of its own for the field's response): 26 s on 4 vCPUs (Intel Xeon 6975P-C).", "phono3py and FourPhonon, phonon Boltzmann transport with three-phonon scattering and randomly sampled four-phonon processes, after a fit of force constants to given forces (8 atoms, 1,331 three-phonon q-points): 68 s on 16 vCPUs (Intel Xeon).", "Together these used 3.6 vCPU-hours."]}}